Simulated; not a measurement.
{"formula": "C5H6N2OS", "space_group": "P2_1/c", "property": "refractive index and optical absorption", "method": {"name": "r²SCAN+rVV10 by independent particles, moved to HSE06's gap, without excitons, local fields, phonons or spin–orbit coupling", "program": "dft", "known_error": "In our tests on three crystals of molecules or rare-gas atoms the refractive index was 6 to 9% too high, partly because their relaxed cells are denser than the measured ones."}, "notes": ["Local fields, which are strong in a molecule or a molecular ion, would lower the index most along its bonds, and can halve the birefringence, though they hardly changed a carbonate's.", "The onsets rest on HSE06's gap, which is too narrow in such crystals, and leave out excitons, which lower a real edge and so take back much of that error, or reverse it. In our two tests, that gap lay 0.3 and 0.4 eV above the measured edge of absorption.", "Coordinates of k are in the reciprocal axes of the conventional cell.", "The remaining notes are on the crystal's structure and ground state.", "In a crystal of molecules, the gap in r²SCAN+rVV10 was typically 35 to 45% narrower than by G₀W₀ in our tests."], "caution": "The crystal's structure or ground state is in some doubt; see the notes after the results.", "values": {"refractive_index_at_long_wavelengths": 1.86, "electronic_permittivity": 3.47, "refractive_index_at_589_nm": 1.94, "refractive_index_at_589_nm_by_polarisation": {"at 41° from a": 1.59, "along b": 2.06, "at 41° from c": 2.11}, "birefringence_at_long_wavelengths": 0.447, "birefringence_at_589_nm": 0.513, "abbe_number": 15, "onset_of_direct_absorption_at_1_per_μm_eV": 3.79, "onset_above_band_gap_eV": 0.05, "onset_of_direct_absorption_at_10_per_μm_eV": 3.93, "direct_absorption_at_589_nm_per_μm": 0, "efficiency_of_an_ideal_solar_cell_0.5_μm_thick_by_direct_absorption_percent": 0.3}, "structure": {"cell": {"a": 4.134, "b": 14.319, "c": 10.026, "beta": 89.93}, "sites": [["C", "4e", 0.0672, 0.2013, 0.1503], ["C", "4e", 0.1191, 0.1329, 0.6294], ["C", "4e", 0.1358, 0.6934, 0.4554], ["C", "4e", 0.2275, 0.7217, 0.0223], ["C", "4e", 0.267, 0.6029, 0.5045], ["H", "4e", 0.1458, 0.1419, 0.209], ["H", "4e", 0.1499, 0.5798, 0.0242], ["H", "4e", 0.1651, 0.5846, 0.602], ["H", "4e", 0.2151, 0.5469, 0.4343], ["H", "4e", 0.3475, 0.2156, 0.7696], ["H", "4e", 0.5284, 0.6071, 0.5189], ["O", "4e", 0.4193, 0.7164, 0.1166], ["N", "4e", 0.089, 0.6403, 0.9743], ["N", "4e", 0.1891, 0.2149, 0.6907], ["S", "4e", 0.2786, 0.0313, 0.6788]], "relaxed_in": "r²SCAN+rVV10", "starting_structure": "a measured one from the Crystallography Open Database"}, "ground_state": {"method": "r²SCAN+rVV10", "program": "dft", "energy_above_hull_meV_per_atom": 137, "magnetic_order": "none"}, "notes_on_the_results": {"notes": ["Every transition is moved up by 0.79 eV, which makes the least direct gap 3.79 eV, as in HSE06. The band gap in HSE06 is 3.73 eV, and without phonons nothing is absorbed between the two.", "The transition across r²SCAN+rVV10's least direct gap, at the zone-boundary point k = (0.5, 0, 0), is weak: its Kane energy 2|p|²/m is 0.50 eV, as a mean over polarisations. The first transition at that point whose mean Kane energy is 1 eV or more lies 0.74 eV higher.", "Some polarisation reaches 1 per μm at 3.79 eV, and at 3.88 eV all of them do, a spread of 0.09 eV. The first polarisation lies at 42° from a and the last at 37° from c, 86° apart.", "Up to 11 eV, the mean ε₂, smoothed by 0.1 eV, has peaks of 5.0 at 4.7 eV, 3.0 at 5.8 eV, 1.9 at 7.5 eV and 2.6 at 8.8 eV.", "The remaining notes are on the crystal's structure and ground state.", "Its volume ends 6% smaller than in the measured structure from which it began. The calculation leaves out thermal and zero-point expansion.", "Another structure of this formula, a measured one (COD 1511815) in space group P2_1/c too, made of separate C₅H₆ON₂S molecules whose atoms are bonded differently, lies 11 meV per atom below the crystal."]}, "run_times": {"this_property": ["HSE06 single point with band energies (60 atoms, 20 k-points, bands at 7 k-points): 34 s on 32 vCPUs (Intel Xeon).", "r²SCAN+rVV10 single point with independent-particle optics (60 atoms, 40 k-points, 20-point k-mesh for the optics, 240 bands, k·p interpolation between the k-points): 59 s on 16 vCPUs (Intel Xeon).", "r²SCAN+rVV10 single point with independent-particle optics (60 atoms, 40 k-points, 1 k-point for the optics, 84 empty bands): 43 s on 16 vCPUs (Intel Xeon).", "Together these used 45 vCPU-minutes."]}}